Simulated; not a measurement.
{"formula": "Pb2Mn3O8", "space_group": "C2/m", "property": "a calculation that gave no result", "of": {"calculation": "the peeling of one layer"}, "method": {"name": "the peeling of one layer, for the crystal as relaxed in r²SCAN+U+rVV10 (U = 1.7 eV on Mn)", "program": "The DFT code for the ground state"}, "notes": ["The remaining notes are on the crystal's structure and ground state.", "In our tests on oxides, the gap in r²SCAN with a U missed measured ones by 0.5 eV on average, and was about as often too wide as too narrow.", "r²SCAN+U+rVV10 can choose the wrong magnetic order, or give one to a crystal that really has none."], "caution": "Some of these results are doubtful; see the notes after them.", "structure": {"cell": {"a": 12.397, "b": 5.797, "c": 4.986, "beta": 109.56}, "sites": [["Pb", "4i", 0.3003, 0, 0.8361], ["Mn", "2a", 0, 0, 0], ["Mn", "4h", 0, 0.2537, 0.5], ["O", "4i", 0.0842, 0, 0.3987], ["O", "4i", 0.4071, 0, 0.5381], ["O", "8j", 0.0861, 0.2269, 0.89]], "relaxed_in": "r²SCAN+U+rVV10 (U = 1.7 eV on Mn)", "starting_structure": "a calculated one, made by putting other elements into a structure from the Materials Project or the Crystallography Open Database and relaxing it with the learned potential PET-OMat"}, "ground_state": {"method": "r²SCAN+U+rVV10", "program": "dft", "energy_above_hull_meV_per_atom": 0, "magnetic_order": "ferromagnetic"}, "notes_on_the_results": {"notes": ["Those differ slightly, which adds to the error of any difference between the runs, and can by itself fail a check.", "One of the crystal's layers was to be taken out into vacuum, but the free layer's band gap or moments differ so much from the crystal's that its magnetic electrons may have settled in another state, so the two energies aren't compared."]}, "run_times": {"this_calculation": ["r²SCAN+U+rVV10 single point, 2 runs (13 atoms, spin-polarised): 19 s (20 k-points, cell with vacuum) and 23 s (100 k-points) on 4 vCPUs (AMD EPYC).", "r²SCAN+U+rVV10 single point (13 atoms, 20 k-points, spin-polarised, cell with vacuum): 72 s on 16 vCPUs (AMD EPYC).", "Together these used 22 vCPU-minutes."]}}